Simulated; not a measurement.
{"formula": "Pd5AuP2", "space_group": "Immm", "property": "Mössbauer parameters", "of": {"nucleus": "197Au"}, "method": {"name": "r²SCAN", "program": "dft", "known_error": "Those of linear gold(I) were 11 to 38% too small, and those of square-planar gold(III) up to 1.9 mm/s off, most of all where the measured one is near zero."}, "notes": ["Spin–orbit coupling is left out, which can move the gradients at and beside Au. In our tests it moved some heavy elements' by next to nothing, and Bi's in Bi₂Se₃ by over half."], "values": {"sites": {"Au": {"isomer_shift_mm_per_s": null, "quadrupole_splitting_mm_per_s": 1.35, "Vzz_1e21_V_per_m2": 12.7, "asymmetry": 0.01, "Vzz_axis": "along c"}}}, "structure": {"cell": {"a": 3.556, "b": 6.138, "c": 11.413}, "sites": [["Pd", "2a", 0, 0, 0], ["Pd", "8l", 0, 0.251, 0.3535], ["Au", "2d", 0.5, 0, 0.5], ["P", "4i", 0, 0, 0.2021]], "relaxed_in": "r²SCAN", "starting_structure": "a calculated one from the Alexandria database"}, "ground_state": {"method": "r²SCAN", "program": "dft", "energy_above_hull_meV_per_atom": 35, "magnetic_order": "none"}, "notes_on_the_results": {"notes": ["The parameters are for atoms at rest. Velocities are for the γ ray of 77.3 keV. The splitting has the sign of eQVzz, for the ground level's tabulated quadrupole moment Q of +547 mb (Stone, IAEA, INDC(NDS)-0833, 2021).", "At Au the isomer shift comes out as +0.83 mm/s.", "By Löwdin's projections in the DFT code, Au's d orbitals hold 9.78 electrons, and dxy + dx²−y² − (dxz + dyz)/2 − dz² is +0.01, with z along the axis of Vzz. These counts move charge from anions to cations, so they compare only between sites with like neighbours, and to about 0.03 electron. A positive imbalance makes Vzz more positive, but uneven p orbitals, which aren't counted, often outweigh it.", "The isomer shift is against a source in Pt, from the density at the nucleus by a straight line that is fitted to the measured shifts of 12 sites. It misses those by nearly a fifth of their range, so the shift isn't given as a value."]}, "run_times": {"this_property": ["r²SCAN single point with electric field gradients (8 atoms, 3,136 k-points): 2.4 min on 4 vCPUs (Intel Xeon).", "r²SCAN single point with electric field gradients on a coarser k-mesh as a check (8 atoms, 1,536 k-points): 20 s on 4 vCPUs (Intel Xeon).", "r²SCAN single point (8 atoms, 768 k-points): 31 s on 4 vCPUs (AMD EPYC).", "Together these used 13 vCPU-minutes."]}}